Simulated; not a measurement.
{"formula": "BaHfCl6", "space_group": "C2/c", "property": "relaxed structure and formation energy", "method": {"name": "r²SCAN+rVV10", "program": "dft"}, "notes": ["The values with spin–orbit coupling rest on a further run, with no atom moved. All the others leave it out.", "The hull is built from a list of measured and predicted phases of these elements, in the same method. Most of those were relaxed by a learned potential and then loosely by DFT, which in a few left the potential's cell as it was.", "In our tests the cohesive energies of 22 transition metals missed by 0.4 eV per atom on average, and a compound carries its elements' errors in proportion.", "A label such as Cl1 counts that element's sites, in the structure's order.", "The formation energy is relative to bcc Ba, hcp Hf and Cl₂ molecules.", "Our list of phases has no other structure of this formula, so none was compared.", "The gap of a halide in r²SCAN+rVV10 is typically 25 to 35% too narrow, by our tests."], "structure": {"cell": {"a": 9.969, "b": 8.488, "c": 10.71, "beta": 92.08}, "sites": [["Ba", "4e", 0, 0.5247, 0.25], ["Hf", "4c", 0.25, 0.25, 0], ["Cl", "8f", 0.028, 0.1754, 0.9199], ["Cl", "8f", 0.1836, 0.2149, 0.2176], ["Cl", "8f", 0.18, 0.4723, 0.5015]], "relaxed_in": "r²SCAN+rVV10", "before_relaxation": {"source": "a guess, made by putting other elements into another crystal's structure, and relaxing or resizing it with learned potentials", "space_group": "C2/c", "cell": {"a": 9.936, "b": 9.085, "c": 10.581, "beta": 90.64}, "sites": [["Ba", "4e", 0, 0.5329, 0.25], ["Hf", "4c", 0.25, 0.25, 0], ["Cl", "8f", 0.0225, 0.1894, 0.9295], ["Cl", "8f", 0.1862, 0.2305, 0.2229], ["Cl", "8f", 0.1857, 0.4877, 0.4979]]}}, "values": {"formation_energy_eV_per_atom": -2.516, "energy_above_hull_meV_per_atom": 0, "cohesive_energy_eV_per_atom": 4.61, "band_gap_eV": 4.3, "gap_is_direct": false, "least_direct_gap_eV": 4.33, "density_g_per_cm3": 3.88, "volume_Å3_per_atom": 28.3, "magnetic_order": "none", "formation_energy_with_spin_orbit_eV_per_atom": -2.515, "band_gap_with_spin_orbit_eV": 4.27, "least_direct_gap_with_spin_orbit_eV": 4.3, "dimensions_of_bonding": 3, "is_polar": false, "nearest_neighbours_Å": {"Hf–Cl": 2.43, "Ba–Cl": 3.14}, "neighbours": {"Ba": "10 Cl at 3.14 to 3.55 Å", "Hf": "6 Cl (2 at 2.43 and 4 at 2.46 Å) [HfCl₆ octahedron]", "Cl1": "1 Hf at 2.43 Å and 1 Ba at 3.14 Å", "Cl2": "1 Hf at 2.46 Å and 2 Ba at 3.23 and 3.55 Å", "Cl3": "1 Hf at 2.46 Å and 2 Ba at 3.21 and 3.26 Å"}, "lowest_mixture_of_other_formulas": [{"formula": "HfCl4", "space_group": "P2/c", "share_of_atoms": 0.625, "formation_energy_eV_per_atom": -2.168, "structure_is_from": "the Materials Project"}, {"formula": "BaCl2", "space_group": "Pnma", "share_of_atoms": 0.375, "formation_energy_eV_per_atom": -3.03, "structure_is_from": "the Materials Project"}], "energy_above_that_mixture_meV_per_atom": -25}, "notes_on_the_results": {"notes": ["DFT reaches this structure both by itself and after a learned potential has taken the relaxation's first steps. No distortion of lower symmetry was looked for, except any that an order of spins or orbitals brings, so the crystal may be unstable against one.", "Through its 10 Cl, Ba shares faces with 2 Hf, edges with 2 Ba and 2 Hf, and corners with 4 Ba. Through its 6 Cl, Hf shares faces with 2 Ba, and edges with 2 Ba.", "No moments survive from a start with parallel spins.", "The band gap is indirect, from a point near k = (0, 0.25, 0) to the zone-boundary point k = (1, 0, 0). The least direct gap lies at a point near k = (0.21, 0.04, −0.08). Here k is in the reciprocal axes of the conventional cell."], "on_the_method": {"known_error": "On compounds with a large volume per atom in our tests, it missed measured formation enthalpies by 0.06 eV per atom and volumes by 1.7% on average. Its competing phases and elements may have used any of our builds. Put on one zero, their energies agreed within 0.13 meV per atom in nine of ten, but about one magnetic run in fifty ended in another state."}}, "run_times": {"relaxation_and_ground_state": ["The learned potential PET-MAD, first guess at the structure, which DFT may not use (16 atoms): 11 s on 4 vCPUs (AMD EPYC).", "r²SCAN+rVV10 single point, 3 runs (16 atoms): from 6 s (24 k-points, spin-polarised) to 11 s (96 k-points) on 16 vCPUs, summing to 23 s.", "r²SCAN+rVV10 single point (16 atoms, 16 k-points): 13 s on 4 vCPUs (Intel Xeon).", "r²SCAN+rVV10 relaxation, 3 runs (16 atoms): from 9 s (16 k-points, 5 steps) to 11 s (16 k-points, 2 steps) on 16 vCPUs, summing to 31 s.", "r²SCAN+rVV10 single point with band energies, 2 runs (16 atoms, 24 k-points): 7 s (bands at 42 k-points) and 8 s (bands at 25 k-points) on 16 vCPUs (AMD EPYC).", "r²SCAN+rVV10+SOC single point with band energies (16 atoms, 16 k-points, bands at 13 k-points): 10 s on 16 vCPUs (AMD EPYC).", "Together these used 23 vCPU-minutes."]}}